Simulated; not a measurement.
{"formula": "Ca2MnSb2", "space_group": "Cmc2_1", "property": "magnetic ground state among collinear orders", "method": {"name": "r²SCAN+rVV10", "program": "dft", "known_error": "On insulators without a U in our tests, it told rightly whether a magnet has a net moment or is an antiferromagnet in 124 of 135, missed measured ordered moments by 0.4 μB on average, and gave an order to 9 of 22 that really have none. Its competing phases and elements may have used any of our builds. Put on one zero, their energies agreed within 0.13 meV per atom in nine of ten, but about one magnetic run in fifty ended in another state."}, "notes": ["The moments are spins alone, and a site's is that within a sphere whose radius is about 0.4 of its atom's shortest bond.", "The values with spin–orbit coupling rest on a further run, with no atom moved and the spins started along c. All the others leave it out.", "Without a U, the gap in r²SCAN+rVV10 of a compound with moments on an open d shell can be several times too narrow.", "With spin–orbit coupling a gap in r²SCAN+rVV10 is usually too narrow, so it needn't be nearer the real one than the gap without."], "caution": "Some of these results are doubtful; see the notes after them.", "structure": {"cell": {"a": 4.572, "b": 16.886, "c": 7.425}, "sites": [["Ca", "4a", 0, 0.0237, 0], ["Ca", "4a", 0, 0.2026, 0.3206], ["Mn", "4a", 0, 0.4063, 0.1561], ["Sb", "4a", 0, 0.1707, 0.7494], ["Sb", "4a", 0, 0.434, 0.7833]], "relaxed_in": "r²SCAN+rVV10", "starting_structure": "a calculated one from the Alexandria database"}, "values": {"magnetic_order": "antiferromagnetic", "kind_of_order_is_decided_in_this_method": true, "net_moment_μB_per_formula_unit": 0.0, "site_moments_μB": {"Mn": [4.18, -4.18]}, "with_spin_orbit": {"sizes_of_spin_moments_μB": {"Mn": 4.18}}, "without_it_on_the_same_k_points": {"sizes_of_spin_moments_μB": {"Mn": 4.18}}, "list_of_orders": [{"order": "the ground state's order (spins opposed in all of the Mn–Mn pairs at 4.59 Å, all at 4.88 Å and half at 6.85 Å)", "energy_meV_per_magnetic_atom": -77}, {"order": "spins opposed in all of the Mn–Mn pairs at 4.59 Å, half at 4.88 Å and half at 6.85 Å", "energy_meV_per_magnetic_atom": -68}, {"order": "spins opposed in all of the Mn–Mn pairs at 4.59 Å, none at 4.88 Å and half at 6.85 Å", "energy_meV_per_magnetic_atom": -60}, {"order": "spins opposed in none of the Mn–Mn pairs at 4.59 Å, all at 4.88 Å and none at 6.85 Å", "energy_meV_per_magnetic_atom": -46}, {"order": "parallel spins", "energy_meV_per_magnetic_atom": 0}]}, "ground_state": {"method": "r²SCAN+rVV10", "program": "dft", "energy_above_hull_meV_per_atom": 13}, "notes_on_the_results": {"notes": ["By their coarse meshes of k-points, the list's energies can be several meV off.", "The crystal lies 13 meV per atom above another structure of this formula, one from our own calculations in space group Ibam.", "Spins are opposed in all of the Mn–Mn pairs at 4.57 Å and in all at 4.88 Å. The spins form alternating (112) layers, 2.8 Å apart.", "This is the lowest state found from eight collinear starts. The list's distances and energies, per Mn, are from rougher runs with fewer k-points, on the structure relaxed from parallel spins. With the two compared states relaxed and with the full k-points, this state lies 80 meV per Mn below parallel spins. The list leaves out further states, from −43 up."]}}